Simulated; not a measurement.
{"fragment": "PH", "formula": "PH", "face": "CoSi₂(111)", "about": "Part of a network of reactions for the thermal atomic layer deposition of CoSi2 on itself. The slab was cut from the crystal at rev-vdW-DF2's lattice (a = 5.349 Å), and is 10.7 Å thick, with its lowest 50% of atoms held and Si outermost. In rev-vdW-DF2 it had the lowest surface energy of 18 endings of 9 low-index faces that aren't polar, each in its smallest cell, at chemical potentials midway between those of the film's equilibria with its two neighbouring solids. In rev-vdW-DF2's tests of this slab with Cl, CO and an adatom, a finer k-mesh than the energies' moved an energy of adsorption by up to 0.02 eV (1.6%), a wider cell (where the site was the same) by 0.01 eV (1.2%), and more held layers by 0.09 eV (7.5%), where the percentages are of those energies' mean size.", "method": "Plane-wave PAW DFT. rev-vdW-DF2 made the structures and vibrations, from starts that learned potentials proposed, and r²SCAN+rVV10, optB88-vdW and RPBE are single points on those structures. optB88-vdW is close kin to rev-vdW-DF2, so their agreement shows little, and RPBE has no dispersion, so it binds large fragments too weakly. A star marks what is adsorbed. Each fragment is alone in its cell on a clean face, where a film that grows is crowded and rough. Energies are electronic, with no zero-point energy unless they say so. The slab is Co36Si72, with its lowest 54 atoms held, in a cell of 1.12 nm² by 25 Å, with a dipole correction. Its k-mesh is 2×2 shifted for structures and 3×3 shifted for energies, which are extrapolated from a Gaussian smearing of 0.2 eV. Each energy had a search for lower electronic states. rev-vdW-DF2's also tested for a magnet, and the other methods have spin only where it found one. Free molecules and solids were relaxed in rev-vdW-DF2 too, in cells and meshes of their own, and each method has one cutoff for them and the slab. Atoms count as bonded within 1.22 times the sum of their covalent radii plus 0.1 Å, and hollows of different stacking aren't told apart. Wavenumbers are with the slab held still, so by the reduced mass the stretch of a bond to one of its atoms is too low, by up to about half where that atom is much the lighter.", "search": "The learned potential PET-MAD relaxed 32 starts, which were made by docking it at random sites. It then tried 16 changes to the lowest. Another learned potential relaxed 48 more starts. DFT relaxed 3 of the proposed structures.", "known_errors": ["Against 9 binding energies of H, O and small molecules on Ru, Rh and Ir, derived from measurements, the mean absolute error was 0.33 eV (29% of the mean size) in rev-vdW-DF2, 0.49 (43%) in r²SCAN+rVV10, 0.33 (29%) in optB88-vdW and 0.29 (25%) in RPBE. In rev-vdW-DF2, all of them were too strong. RPBE's error is mostly that of NH₃ and two alkanes, which it binds too weakly or not at all. In rev-vdW-DF2, 7 differences between them of over 0.2 eV (0.61 on average) were 25% off, and 100% had the right sign. So rev-vdW-DF2 missed our pass mark (0.2 eV and 25%, with differences under 50% off and 85% right in sign). Trends between faces are barely tested. No measured case had a halogen, a precursor or a large ligand, or was on Mo or a compound.", "A random 75 early fragments were searched again, about three times as hard and from another seed. In rev-vdW-DF2 that found a state over 0.1 eV lower (3% of a mean formation energy) in 6 of them, by at most 0.8 eV. The larger ones among them had had about 50 to 65 starts on PET-MAD, where later ones have 112."], "formation_energy_eV": {"reaction": "PH3(g) → PH* + H2(g)", "rev-vdW-DF2": -0.89, "r²SCAN+rVV10": -1.02, "optB88-vdW": -0.83, "RPBE": -0.52, "range": "0.50 eV, 61% of their mean size (0.19 eV without RPBE)", "signs": "agree"}, "in_rev-vdW-DF2": {"bonded": "P to 1 Co and 2 Si", "bonds_to_the_slab_Å": {"P1–Co(s)": [2.36], "P1–Si(s)": [2.37, 2.37]}, "own_bonds_Å": {"P1–H2": 1.44}, "bader_charge_e": -0.54, "bader_charges_e": {"P1": -0.11, "H2": -0.42}, "work_function_eV": {"clean": 5.15, "with_it": 5.0}, "d_band_centre_of_the_bonded_atoms_when_clean_eV": -1.26, "largest_move_of_a_slab_atom_Å": 0.09, "wavenumbers_cm-1": "140 159 256 586 591 2226", "poses_and_their_eV_above_it_on_the_structures_mesh": [["P to 1 Co and 2 Si", 0.0], ["P to 1 Co and 2 Si", 0.02]], "structure_Å": "P1 0.00 0.00 1.50; H2 1.08 -0.62 2.23; Co(s) 0.73 -0.42 -0.70; Si(s) -1.20 -1.48 0.09; Si(s) 0.68 1.78 0.09"}, "run_times": ["a search for a fragment's poses with the learned potential PET-MAD (110 atoms): 177 s on 16 vCPUs (AMD EPYC).", "relaxations with a learned potential, and not DFT (110 atoms): 3 s on one shared H100.", "rev-vdW-DF2 relaxation of a slab, 4 runs (108 to 110 atoms): 32 to 144 s each on 16 vCPUs (AMD EPYC).", "rev-vdW-DF2 single point on a slab, with a search for lower electronic states, 3 runs (108 to 110 atoms): 21 to 331 s each on 16 vCPUs (AMD EPYC).", "r²SCAN+rVV10 single point on a slab, with a search for lower electronic states, 2 runs (108 to 110 atoms): 132 to 135 s each on 16 vCPUs (AMD EPYC).", "optB88-vdW single point on a slab, with a search for lower electronic states, 2 runs (108 to 110 atoms): 38 to 62 s each on 16 vCPUs (AMD EPYC).", "RPBE single point on a slab, with a search for lower electronic states, 2 runs (108 to 110 atoms): 31 to 235 s each on 16 vCPUs (AMD EPYC, Intel Xeon).", "rev-vdW-DF2 force constants of an adsorbate by finite differences in the DFT code (110 atoms): 129 s on 16 vCPUs (AMD EPYC)."]}